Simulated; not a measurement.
{"formula": "BaIrGe2", "space_group": "Cmcm", "property": "relaxed structure and formation energy", "method": {"name": "r²SCAN", "program": "dft", "known_error": "On alloys and other crystals with few anions or none in our tests, it missed measured formation enthalpies by 0.05 eV per atom and volumes by 1.5% on average. Its competing phases and elements may have used any of our builds. Put on one zero, their energies agreed within 0.13 meV per atom in nine of ten, but about one magnetic run in fifty ended in another state."}, "notes": ["A learned potential took the relaxation's first steps, and DFT finished it. No distortion of lower symmetry was looked for, except any that an order of spins or orbitals brings, so the crystal may be unstable against one.", "The values with spin–orbit coupling rest on a further run, with no atom moved. All the others leave it out.", "The hull is built from a list of measured and predicted phases of these elements, in the same method. Most of those were relaxed by a learned potential and then loosely by DFT, which in a few left the potential's cell as it was.", "In our tests the cohesive energies of 22 transition metals missed by 0.4 eV per atom on average, and a compound carries its elements' errors in proportion.", "The states at the Fermi level are averaged over about 0.1 eV.", "A label such as Ge1 counts that element's sites, in the structure's order.", "The formation energy is relative to bcc Ba, fcc Ir and diamond Ge."], "values": {"formation_energy_eV_per_atom": -0.593, "energy_above_hull_meV_per_atom": 82, "cohesive_energy_eV_per_atom": 4.82, "band_gap_eV": 0.0, "states_at_fermi_level_per_eV_per_atom": 0.51, "unenhanced_sommerfeld_coefficient_mJ_per_K2_per_mol_of_atoms": 1.21, "density_g_per_cm3": 8.62, "volume_Å3_per_atom": 22.87, "magnetic_order": "none", "formation_energy_with_spin_orbit_eV_per_atom": -0.586, "band_gap_with_spin_orbit_eV": 0.0, "states_at_fermi_level_with_spin_orbit_per_eV_per_atom": 0.52, "dimensions_of_bonding": 3, "is_polar": false, "nearest_neighbours_Å": {"Ir–Ge": 2.47, "Ba–Ge": 3.34}, "neighbours": {"Ba": "10 Ge at 3.34 to 3.54 Å and 4 Ir at 3.50 Å", "Ir": "5 Ge (1 at 2.47, 2 at 2.50 and 2 at 2.63 Å) and 4 Ba at 3.50 Å", "Ge1": "1 Ir at 2.47 Å, 2 Ge at 2.68 Å and 6 Ba (4 at 3.41 and 2 at 3.54 Å)", "Ge2": "4 Ir (2 at 2.50 and 2 at 2.63 Å), 4 Ge at 3.22 Å and 4 Ba (2 at 3.34 and 2 at 3.49 Å)"}, "shortest_distances_of_other_pairs_Å": {"Ir–Ir": 3.99}, "lowest_mixture_of_other_formulas": [{"formula": "BaIr2Ge2", "space_group": "P2_1/c", "share_of_atoms": 0.625, "formation_energy_eV_per_atom": -0.701, "structure_is_by_analogy": true}, {"formula": "BaGe2", "space_group": "Pnma", "share_of_atoms": 0.375, "formation_energy_eV_per_atom": -0.631, "structure_is_from": "the Materials Project"}], "energy_above_that_mixture_meV_per_atom": 82}, "structure": {"cell": {"a": 4.729, "b": 17.648, "c": 4.385}, "sites": [["Ba", "4c", 0, 0.1057, 0.25], ["Ir", "4c", 0, 0.3164, 0.25], ["Ge", "4c", 0, 0.4565, 0.25], ["Ge", "4c", 0, 0.7513, 0.25]], "relaxed_in": "r²SCAN", "before_relaxation": {"source": "a calculated one from the Open Quantum Materials Database", "space_group": "Cmcm", "cell": {"a": 4.718, "b": 17.764, "c": 4.439}, "sites": [["Ba", "4c", 0, 0.1057, 0.25], ["Ir", "4c", 0, 0.3168, 0.25], ["Ge", "4c", 0, 0.4568, 0.25], ["Ge", "4c", 0, 0.7511, 0.25]]}}, "notes_on_the_results": {"notes": ["Another structure of this formula, one from Alexandria in space group Cmcm too but with its atoms arranged differently, lies 19 meV per atom below the crystal. That structure has a formation energy of −0.612 eV per atom and 22.9 Å³ per atom, and is listed with 8 atoms in its primitive cell. On its own mesh of k-points, that structure's gap is zero in r²SCAN.", "No lower state came from starting with parallel or opposed spins."]}, "run_times": {"relaxation_and_ground_state": ["The learned potential PET-MAD, first guess at the structure, which DFT may not use (8 atoms): 9 s on 4 vCPUs (AMD EPYC).", "r²SCAN single point, 7 runs (8 atoms): from 9 s (160 k-points, light settings) to 36 s (160 k-points, spin-polarised, light settings) on 4 vCPUs (Intel Xeon), summing to 2.2 min.", "r²SCAN single point, 4 runs (16 atoms, spin-polarised, light settings): from 8 s (80 k-points) to 19 s (98 k-points) on 16 vCPUs, summing to 49 s.", "r²SCAN relaxation, 2 runs (8 atoms): 11 s (224 k-points, 6 steps) and 14 s (448 k-points, 5 steps) on 16 vCPUs.", "r²SCAN single point with band energies (8 atoms, 280 k-points, bands at 220 k-points): 12 s on 16 vCPUs (Intel Xeon).", "r²SCAN single point with density of states (8 atoms, 100 k-points, 800-point k-mesh for the density of states): 33 s on 4 vCPUs (Intel Xeon).", "r²SCAN+SOC single point with density of states (8 atoms, 100 k-points, 800-point k-mesh for the density of states): 58 s on 16 vCPUs (Intel Xeon).", "Together these used 50 vCPU-minutes."]}}